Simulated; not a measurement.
{"formula": "Ni3PtSi4", "space_group": "P2_1/m", "property": "electric field gradients and quadrupole couplings", "method": {"name": "r²SCAN", "program": "our DFT code", "known_error": "These runs use's own PAW data, which differ from the ground state's."}, "notes": ["The gradients are for atoms at rest. Vzz is the tensor's principal value of largest size. A coupling is the size of eQVzz/h, for the isotope's tabulated quadrupole moment Q (Stone, IAEA, INDC(NDS)-0833, 2021). A site's number counts its element's sites in the structure's order.", "Spin–orbit coupling is left out, which can move the gradients at and beside Pt. In our tests it moved some heavy elements' by next to nothing, and Bi's in Bi₂Se₃ by over half.", "We haven't compared a gradient at Pt with measurement, so the known error doesn't cover it."], "caution": "Some of these results are doubtful; see the notes after them.", "structure": {"cell": {"a": 5.217, "b": 3.423, "c": 11.401, "beta": 90.28}, "sites": [["Ni", "2e", 0.0028, 0.25, 0.3506], ["Ni", "2e", 0.5063, 0.25, 0.9011], ["Ni", "2e", 0.5065, 0.25, 0.4096], ["Pt", "2e", 0.0048, 0.25, 0.8423], ["Si", "2e", 0.1781, 0.25, 0.5401], ["Si", "2e", 0.2009, 0.25, 0.0415], ["Si", "2e", 0.6632, 0.25, 0.219], ["Si", "2e", 0.676, 0.25, 0.6957]], "relaxed_in": "r²SCAN", "starting_structure": "an ordered model of a disordered alloy, made by putting other elements into a structure from the Materials Project or the Crystallography Open Database and relaxing it with the learned potential PET-OMat"}, "values": {"sites": {"Ni1": {"Vzz_1e21_V_per_m2": 1.38, "asymmetry": 0.9, "isotope": "61Ni", "quadrupole_coupling_size_MHz": 5.41, "highest_NQR_line_MHz": 3.05}, "Ni2": {"Vzz_1e21_V_per_m2": -2.29, "asymmetry": 0.27, "isotope": "61Ni", "quadrupole_coupling_size_MHz": 8.98, "highest_NQR_line_MHz": 4.54}, "Ni3": {"Vzz_1e21_V_per_m2": -1.56, "asymmetry": 0.34, "isotope": "61Ni", "quadrupole_coupling_size_MHz": 6.09, "highest_NQR_line_MHz": 3.1}, "Pt": {"Vzz_1e21_V_per_m2": 9.71, "asymmetry": 0.32, "Vzz_axis": "along b"}, "Si1": {"Vzz_1e21_V_per_m2": -1.98, "asymmetry": 0.98}, "Si2": {"Vzz_1e21_V_per_m2": -2.64, "asymmetry": 0.9}, "Si3": {"Vzz_1e21_V_per_m2": -1.65, "asymmetry": 0.1}, "Si4": {"Vzz_1e21_V_per_m2": 3.44, "asymmetry": 0.41}}}, "ground_state": {"method": "r²SCAN", "program": "our DFT code", "energy_above_hull_meV_per_atom": 6, "magnetic_order": "none"}, "notes_on_the_results": {"notes": ["By Löwdin's projections in our DFT code, Pt's d orbitals hold 8.93 electrons, and dxy + dx²−y² − (dxz + dyz)/2 − dz² is −0.07, with z along the axis of Vzz. These counts move charge from anions to cations, so they compare only between sites with like neighbours, and to about 0.03 electron. A positive imbalance makes Vzz more positive, but uneven p orbitals, which aren't counted, often outweigh it.", "The gradient at Pt is what is left of large parts that cancel.", "The gradient at Ni1, Ni2 and Ni3 is less sure than the known error says. In our repeats of gradients over 0.3 × 10²¹ V/m² that passed our other checks, our DFT code's and VASP's sizes differed by over a quarter at 17 of 48 sites of Ni, against 4% of the sites of most other elements.", "At Ni1, Ni2, Ni3, Si1, Si2, Si3 and Si4, a coarser mesh of k-points may change the gradient by up to a quarter, or by 0.04 × 10²¹ V/m² where it is small.", "Where the asymmetry is near 1, Vzz's sign and axis say little."]}, "run_times": {"this_property": ["Our DFT code, r²SCAN single point with electric field gradients (16 atoms, 936 k-points): 98 s on 16 vCPUs (Intel Xeon).", "Our DFT code, r²SCAN single point with electric field gradients on a coarser k-mesh as a check (16 atoms, 420 k-points): 1.7 min on 4 vCPUs (Intel Xeon).", "Our DFT code, r²SCAN single point (16 atoms, 420 k-points): 15 s on 16 vCPUs (AMD EPYC).", "Together these used 37 vCPU-minutes."]}}